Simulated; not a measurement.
{"molecule": "FeF3", "what": "The cross section and rate for the ionisation of iron trifluoride by electrons, with its polarisability, in the gas", "formula": "F3Fe", "about": "Each species is calculated as one molecule in vacuum, in its lowest form found. Molecules are chosen to fill series, and some have never been made.", "series": ["The ions of MF3, in the gas", "The ions of FeX3, in the gas", "The ions of FeFₙ, in the gas"], "method": {"structure": "The lowest form found of the neutral, a sextet, from starts that the learned potential OrbMol-v2 proposed. It was relaxed in ωB97X-D3(BJ), in PySCF.", "cross_section": "The binary-encounter-Bethe (BEB) model of Kim and Rudd (Phys. Rev. A 50, 3954), a formula with no fitted constant, on the binding and kinetic energies of Hartree–Fock orbitals from PySCF 2.15.1. Those are in def2-TZVP. The level with the largest share (86%) of the orbital that ωB97X-D3(BJ)'s ion lacks is moved to ωB97M-V's vertical ionisation energy, as is any that lies above that, and the others keep Hartree–Fock's energies, which are often too deep. The rates depend strongly on those levels, so they're rougher than the peak. It's the total over all the ions that a collision gives, but leaves out excitation followed by autoionisation. Orbitals of like energies are listed together. Atoms beyond Ne have that basis uncontracted, and SBKJC core potentials, after Huo and Kim (Chem. Phys. Lett. 319, 576). Ionisation from those cores is left out.", "on_G₀W₀'s_levels": "The same sum, on ωB97X-D3(BJ)'s orbitals in that basis, with their binding energies from PySCF's G₀W₀ (density-fitted, by analytic continuation), and with no level moved. Each estimates a band of the photoelectron spectrum, without spin–orbit coupling, though beyond about 20 eV a real band often breaks up into satellites. Levels that DFT puts deeper than 40 eV only keep DFT's energies, and are marked so. A level's make-up is Löwdin's, in the free atoms' orbitals. Each spin has levels of its own, which only roughly stand for the ion's multiplets.", "dipole_and_polarisability": "ωB97M-V without its VV10 term, in PySCF, with all electrons in x2c-TZVPPall and diffuse functions. The polarisability is the electronic part alone, from the dipole in small static fields."}, "checks_against_measurements": ["On 1 measured peak cross section of a transition metal's compound, BEB on Hartree–Fock's levels is off by 0.30 Å² (2.0%), but that is too few to judge. BEB on G₀W₀'s levels is off by 9.7%.", "The rates, and the cross sections away from the peak, aren't checked.", "On 23 measured first photoelectron bands of transition metals' compounds (mostly closed shells), G₀W₀ is off by a mean of 0.25 eV (2.6%) and at most 0.7 eV, which passes the limit of 5% that was set beforehand. Their deeper levels aren't checked.", "On 16 measured polarisabilities (of hydrides, halides, three metallocenes and OsO4), ωB97M-V is off by a mean of 0.31 Å³ (3.6%), which passes the limit of 6% that was set beforehand, as do its trends. It had no case like this one, so this counts as unchecked."], "doubts": ["Some of these results are doubtful; see the notes after them."], "vertical_ionisation_energy_eV": {"ωB97M-V": 13.47, "PBE0-D3(BJ)": 13.17, "r²SCAN-D4": 12.37, "B2GP-PLYP-D3(BJ)": 14.06, "CCSD(T)": 13.65}, "Hartree–Fock_orbitals_[binding_eV,kinetic_eV,electrons]": [[16.6, 83.6, 1], [16.6, 109.7, 2, "moved to the ionisation energy"], [17.2, 78.8, 5], [17.3, 89.7, 3], [18.1, 82.9, 5], [18.9, 81.5, 2], [26.7, 205.1, 5], [42.2, 105.8, 5], [42.8, 104.6, 1], [74.0, 103.2, 3], [90.1, 107.6, 3], [116.1, 56.2, 1], [129.6, 57.7, 1], [715.0, 1013.4, 6]], "BEB_cross_section_Å²": {"15 eV": 0.0432, "20 eV": 0.544, "30 eV": 2.18, "50 eV": 4.1, "70 eV": 4.99, "100 eV": 5.5, "200 eV": 5.29, "500 eV": 3.67, "1000 eV": 2.39}, "its_peak": {"eV": 126, "Å²": 5.59}, "BEB_rate_coefficient_for_Maxwellian_electrons_m³_per_s": {"kT = 2 eV": {"value": 1e-17, "with_the_methods'_highest_and_lowest_ionisation_energies": [8.6e-18, 1.6e-17]}, "kT = 3 eV": {"value": 1.9e-16, "with_the_methods'_highest_and_lowest_ionisation_energies": [1.7e-16, 2.3e-16]}, "kT = 5 eV": {"value": 2.4e-15, "with_the_methods'_highest_and_lowest_ionisation_energies": [2.3e-15, 2.6e-15]}, "kT = 10 eV": {"value": 2.1e-14, "with_the_methods'_highest_and_lowest_ionisation_energies": [2e-14, 2.2e-14]}}, "on_G₀W₀'s_levels": {"G₀W₀_levels_[binding_eV,kinetic_eV,electrons,make-up]": [[13.6, 143.8, 2, "74% F 2p, 25% Fe 3d"], [14.5, 86.2, 1, "100% F 2p"], [14.8, 112.1, 2, "89% F 2p"], [15.1, 83.5, 3, "91% F 2p"], [15.3, 82.9, 3, "98% F 2p"], [16.0, 82.4, 3, "97% F 2p"], [16.2, 95.1, 2, "79% F 2p"], [16.2, 109.9, 1, "65% F 2p, 23% Fe 3d"], [16.6, 84.3, 1, "85% F 2p"], [18.8, 181.4, 3, "84% Fe 3d"], [19.1, 164.6, 2, "71% Fe 3d, 26% F 2p"], [36.0, 106.9, 3, "94% F 2s"], [36.9, 107.9, 3, "94% F 2s"], [65.8, 102.8, 3, "99% Fe 3p", "DFT's"], [72.5, 105.7, 3, "99% Fe 3p", "DFT's"], [101.5, 55.8, 1, "99% Fe 3s", "DFT's"], [107.7, 56.9, 1, "99% Fe 3s", "DFT's"], [673.7, 1012.9, 6, "100% F 1s", "DFT's"]], "BEB_cross_section_Å²": {"15 eV": 0.0423, "20 eV": 1.07, "30 eV": 3.07, "50 eV": 5.25, "70 eV": 6.21, "100 eV": 6.73, "200 eV": 6.39, "500 eV": 4.39, "1000 eV": 2.85}, "its_peak": {"eV": 122, "Å²": 6.81}, "BEB_rate_coefficient_for_Maxwellian_electrons_m³_per_s": {"kT = 2 eV": 2.1e-17, "kT = 3 eV": 3.4e-16, "kT = 5 eV": 3.8e-15, "kT = 10 eV": 2.9e-14}, "agreement": "Its first level, at 13.60 eV, is 1% above ωB97M-V's vertical ionisation energy. Its peak is 22% above that on Hartree–Fock's levels, and its rate at kT = 3 eV is 84% above theirs."}, "in_ωB97M-V": {"dipole_moment_D": 0.01, "mean_polarisability_Å³": 4.31}, "atoms_in_ωB97X-D3(BJ)_Å": "Fe 0.000 0.000 0.000; F 0.353 1.048 -1.361; F 1.227 -0.307 1.214; F -1.580 -0.745 0.148", "notes_on_the_results": {"doubts": ["CCSD(T) is unsure, since its triples move it by 0.69 eV for the vertical ionisation energy.", "In the reference determinant of CCSD(T), FeF3⁺ at the neutral's structure is a mixture of spins (⟨S²⟩ is 6.58, against 6.00 for a pure quintet), which makes CCSD(T) and B2GP-PLYP-D3(BJ) less sure."]}, "run_times": ["ωB97X-D3(BJ) relaxations of a neutral species, with its vibrations, and its single points in four functionals and with spin–orbit coupling, and its ions at that structure, its Hartree–Fock orbitals and its dipole in small fields, in PySCF (4 atoms): 364 s on 4 vCPUs (AMD EPYC).", "ωB97X-D3(BJ) single points of a neutral and its cation, with the neutral's Hartree–Fock orbitals and G0W0 levels, in PySCF (4 atoms): 27 s on 4 vCPUs (AMD EPYC)."]}